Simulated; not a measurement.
{"formula": "Ti", "space_group": "Cmcm", "property": "relaxed structure and formation energy", "method": {"name": "r²SCAN", "program": "dft", "known_error": "On elements in our tests, it missed measured volumes by 1.5% on average. Its competing phases and elements may have used one too. Put on one zero, their energies agreed within 0.13 meV per atom in nine of ten, but about one magnetic run in fifty ended in another state."}, "notes": ["A learned potential took the relaxation's first steps, and DFT finished it. No distortion of lower symmetry was looked for, except any that an order of spins or orbitals brings, so the crystal may be unstable against one.", "The hull is built from a list of measured and predicted phases of these elements, in the same method. Most of those were relaxed by a learned potential and then loosely by DFT, which in a few left the potential's cell as it was.", "In our tests the cohesive energies of 22 transition metals missed by 0.4 eV per atom on average, and a compound carries its elements' errors in proportion.", "The states at the Fermi level are averaged over about 0.1 eV.", "A label such as Ti1 counts that element's sites, in the structure's order."], "caution": "Some of these results are doubtful; see the notes after them.", "structure": {"cell": {"a": 2.811, "b": 10.767, "c": 4.56}, "sites": [["Ti", "4c", 0, 0.0631, 0.25], ["Ti", "4c", 0, 0.3178, 0.25]], "relaxed_in": "r²SCAN", "before_relaxation": {"source": "a calculated one from the Alexandria database", "space_group": "Cmcm", "cell": {"a": 2.836, "b": 10.716, "c": 4.515}, "sites": [["Ti", "4c", 0, 0.0639, 0.25], ["Ti", "4c", 0, 0.3177, 0.25]]}}, "values": {"formation_energy_eV_per_atom": 0.023, "energy_above_hull_meV_per_atom": 29, "cohesive_energy_eV_per_atom": 4.66, "band_gap_eV": 0.0, "states_at_fermi_level_per_eV_per_atom": 0.99, "unenhanced_sommerfeld_coefficient_mJ_per_K2_per_mol_of_atoms": 2.33, "density_g_per_cm3": 4.61, "volume_Å3_per_atom": 17.25, "magnetic_order": "ferrimagnetic", "kind_of_order_is_decided_in_this_method": true, "net_moment_μB_per_formula_unit": 0.01, "dimensions_of_bonding": 3, "is_polar": false, "nearest_neighbours_Å": {"Ti–Ti": 2.65}, "neighbours": {"Ti1": "11 Ti at 2.65 to 2.99 Å", "Ti2": "13 Ti at 2.74 to 3.05 Å"}}, "measured": ["Measured on Ti (hcp, P63/mmc): Sommerfeld coefficient 3.32 mJ/(K²·mol of atoms).", "Measured on Ti (P63/mmc): Sommerfeld coefficient 3.47 mJ/(K²·mol of atoms) (low-temperature calorimetry).", "Measured on Ti (P63/mmc): Sommerfeld coefficient 3.35 mJ/(K²·mol of atoms) (normal state, low-temperature heat capacity).", "Measured on Ti (P63/mmc): band gap 0 eV (a metal, no gap).", "Measured on Ti (hexagonal): band gap 0 eV (a metal, no gap).", "Measured on Ti (hcp, P63/mmc): cohesive energy 468.92 kJ/mol, or 4.86 eV per atom.", "Measured on Ti (P63/mmc): cohesive energy 112 kcal/mol, or 4.86 eV per atom (298 K).", "Measured on Ti (P63/mmc): cohesive energy 4.855 eV per atom.", "Measured on Ti (hex, P63/mmc): density 4.51 g/cm³.", "Measured on Ti (α, hcp, P63/mmc): density 4.51 g/cm³ (293 K).", "Measured on Ti (P63/mmc): volume 17.66 Å³/atom (diffraction)."], "notes_on_the_results": {"notes": ["The formation energy is relative to ω-Ti (lower in r²SCAN than its usual form).", "The crystal lies 29 meV per atom above another structure of this formula, one from the Materials Project in space group P6/mmm. That structure has a formation energy of −0.006 eV per atom and 17.2 Å³ per atom, and is listed with 3 atoms in its primitive cell. On its own mesh of k-points, that structure's gap is zero in r²SCAN. The Materials Project or the COD lists a sample in that space group.", "DFT often gives a metal weak moments that the real one lacks, so this one's may not be real."]}, "run_times": {"relaxation_and_ground_state": ["The learned potential PET-MAD, first guess at the structure, which DFT may not use (4 atoms): 12 s on 4 vCPUs (AMD EPYC).", "r²SCAN single point, 8 runs: from 9 s (4 atoms, 480 k-points, light settings) to 24 s (4 atoms, 480 k-points, spin-polarised, light settings) on 4 vCPUs, summing to 2.2 min.", "r²SCAN relaxation, 6 runs (4 atoms): from 13 s (600 k-points, spin-polarised, 7 steps) to 37 s (3,072 k-points, spin-polarised, 2 steps) on 16 vCPUs (AMD EPYC), summing to 2.4 min.", "r²SCAN relaxation (4 atoms, 600 k-points, 5 steps): 14 s on 4 vCPUs (AMD EPYC).", "r²SCAN relaxation, unconverged (4 atoms, 3,072 k-points, spin-polarised, 29 steps): 15 min on 16 vCPUs (AMD EPYC).", "r²SCAN single point with band energies (4 atoms, 3,072 k-points, bands at 491 k-points, spin-polarised): 18 s on 16 vCPUs (AMD EPYC).", "Together these used 4.8 vCPU-hours."]}}